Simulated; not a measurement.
{"formula": "Fe2VAl", "space_group": "Fm-3m", "property": "spin–orbit splittings at the band edges", "method": {"name": "r²SCAN with spin–orbit coupling", "program": "dft", "known_error": "In our tests on 11 semiconductors with no atom heavier than tellurium, r²SCAN's split-off energies were typically 5% under the measured ones (in Carrier and Wei, arXiv:cond-mat/0403409), while its gaps are usually too narrow, and its spin splittings have had only one test against measurement (Sakano et al., arXiv:1205.3005)."}, "notes": ["The bands, and so the gap, were made self-consistent with spin–orbit coupling, with no atom moved.", "The crystal has an inversion, which with time reversal keeps every level twofold, so no band's spins are split.", "The remaining notes are on the crystal's structure and ground state.", "In an intermetallic compound, boride, carbide or silicide of a transition metal, the gap in r²SCAN can be too wide as well as too narrow."], "values": {"r²SCAN_gap_without_the_coupling_eV": 0.17, "r²SCAN_gap_with_the_coupling_eV": 0.13, "valence_top_at": "Γ", "conduction_bottom_at": "X", "valence_split_off_energy_eV": 0.054, "valence_spin_splitting_meV": 0, "valence_spin_splitting_coefficient_α_eV_Å": 0, "conduction_spin_splitting_meV": 0, "conduction_spin_splitting_coefficient_α_eV_Å": 0}, "structure": {"cell": {"a": 5.657}, "sites": [["Fe", "8c", 0.25, 0.25, 0.25], ["V", "4a", 0, 0, 0], ["Al", "4b", 0.5, 0.5, 0.5]], "relaxed_in": "r²SCAN", "starting_structure": "a calculated one from the Materials Project"}, "ground_state": {"method": "r²SCAN", "program": "dft", "energy_above_hull_meV_per_atom": 0, "magnetic_order": "none"}, "notes_on_the_results": {"notes": ["Without the coupling, the valence edge at Γ is a threefold level. With it, the edge there is twofold, counting spins, and a fourfold level lies 54 meV lower, which is the split-off energy. The coupling has the reverse of its sign in p orbitals, so papers often give this energy a minus sign.", "Without the coupling, the conduction edge isn't a threefold level that lies clear of the other bands, so it gets no split-off energy."]}, "run_times": {"this_property": ["r²SCAN+SOC single point with band energies (4 atoms, 7×7×7 k-mesh, with a search for the band edges): 21 s on 4 vCPUs (AMD EPYC)."]}}